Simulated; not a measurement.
{"formula": "KCdSb", "space_group": "P4/nmm", "property": "relaxed structure and formation energy", "method": {"name": "r²SCAN+rVV10", "program": "dft", "known_error": "On compounds with a large volume per atom in our tests, it missed measured formation enthalpies by 0.06 eV per atom and volumes by 1.7% on average. Its competing phases and elements may have used one too. Put on one zero, their energies agreed within 0.13 meV per atom in nine of ten, but about one magnetic run in fifty ended in another state."}, "notes": ["A learned potential took the relaxation's first steps, and DFT finished it. No distortion of lower symmetry was looked for, except any that an order of spins or orbitals brings, so the crystal may be unstable against one.", "The values with spin–orbit coupling rest on a further run, with no atom moved. All the others leave it out.", "The hull is built from a list of measured and predicted phases of these elements, in the same method. Most of those were relaxed by a learned potential and then loosely by DFT, which in a few left the potential's cell as it was.", "The formation energy is relative to bcc K, hcp Cd and rhombohedral Sb.", "A real form can lie above another if it is made at high pressure or temperature. DFT can also misrank two forms, as r²SCAN puts rutile above anatase, and hcp Co above bcc."], "caution": "Some of these results are doubtful; see the notes after them.", "values": {"formation_energy_eV_per_atom": -0.514, "energy_above_hull_meV_per_atom": 6, "cohesive_energy_eV_per_atom": 2.2, "band_gap_eV": 0.07, "gap_is_direct": true, "least_direct_gap_eV": 0.07, "density_g_per_cm3": 4.82, "volume_Å3_per_atom": 31.38, "magnetic_order": "none", "formation_energy_with_spin_orbit_eV_per_atom": -0.514, "band_gap_with_spin_orbit_eV": 0.0, "dimensions_of_bonding": 3, "is_polar": false, "nearest_neighbours_Å": {"Cd–Sb": 2.96, "K–Sb": 3.55}, "neighbours": {"K": "5 Sb (4 at 3.55 and 1 at 3.65 Å), 4 Cd at 3.70 Å and 4 K at 4.26 Å", "Cd": "4 Sb at 2.96 Å, 4 Cd at 3.38 Å and 4 K at 3.70 Å", "Sb": "4 Cd at 2.96 Å and 5 K (4 at 3.55 and 1 at 3.65 Å)"}, "lowest_mixture_of_other_formulas": [{"formula": "K3Cd2Sb3", "space_group": "Cmcm", "share_of_atoms": 0.846, "formation_energy_eV_per_atom": -0.492, "structure_is_from": "Alexandria"}, {"formula": "KCd13", "space_group": "Fm-3c", "share_of_atoms": 0.114, "formation_energy_eV_per_atom": -0.08, "structure_is_from": "the Materials Project"}, {"formula": "KCd2Sb2", "space_group": "P4/nmm", "share_of_atoms": 0.041, "formation_energy_eV_per_atom": -0.325, "structure_is_from": "Alexandria"}], "energy_above_that_mixture_meV_per_atom": -76}, "structure": {"origin_choice": 2, "cell": {"a": 4.786, "c": 8.218}, "sites": [["K", "2c", 0.25, 0.25, 0.3431], ["Cd", "2a", 0.75, 0.25, 0], ["Sb", "2c", 0.25, 0.25, 0.7877]], "relaxed_in": "r²SCAN+rVV10", "before_relaxation": {"source": "a calculated one from the Materials Project", "space_group": "P4/nmm", "origin_choice": 2, "cell": {"a": 4.845, "c": 8.282}, "sites": [["K", "2c", 0.25, 0.25, 0.3396], ["Cd", "2a", 0.75, 0.25, 0], ["Sb", "2c", 0.25, 0.25, 0.7904]]}}, "notes_on_the_results": {"notes": ["With a gap as narrow as this crystal's, r²SCAN+rVV10 can put the wrong valley lowest, as it does in Ge.", "The crystal lies 6 meV per atom above another structure of this formula, one built by analogy with a form of NaCdSb, in space group Pnma. That structure has a formation energy of −0.520 eV per atom and 29.7 Å³ per atom, and is listed with 12 atoms in its primitive cell. On its own mesh of k-points, that structure's gap is 0.5 eV in r²SCAN+rVV10 (a full calculation, which looks between those k-points, may find it up to 1 eV narrower, or closed).", "The relaxed crystal is itself among the listed phases, one from the Materials Project, and the Materials Project or the COD lists a sample in its space group.", "No lower state came from starting with parallel spins.", "The band gap is direct, at Γ.", "With spin–orbit coupling any gap is at most 0.05 eV.", "In r²SCAN+rVV10, a gap as narrow as this crystal's is often half the real one, or less."]}, "run_times": {"relaxation_and_ground_state": ["r²SCAN+rVV10 single point, 6 runs (6 atoms): from 5 s (150 k-points) to 19 s (192 k-points, spin-polarised, light settings) on 4 vCPUs, summing to 68 s.", "r²SCAN+rVV10 relaxation (6 atoms, 192 k-points, 5 steps): 11 s on 4 vCPUs (AMD EPYC 9R45).", "r²SCAN+rVV10 single point with band energies, 4 runs (6 atoms, 256 k-points): from 6 s (bands at 5 k-points) to 31 s (bands at 126 k-points) on 4 vCPUs, summing to 57 s.", "r²SCAN+rVV10+SOC single point with band energies (6 atoms, 150 k-points, bands at 10 k-points): 7 s on 16 vCPUs (AMD EPYC).", "Together these used 11 vCPU-minutes."]}}